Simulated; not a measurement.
{"material": "amorphous SiO₂/largely crystalline HfO₂ with an oxide layer of 50% Sc and 50% Ta, at 10.9×10¹⁴ cations/cm²", "family": "thinner and thicker dipole layers between amorphous silica and largely crystalline hafnia", "design": {"dopant": "Ta", "codopant": "Sc", "share": 50, "cations": 12}, "added_cations_1e14_per_cm2": {"Sc": 5.44, "Ta": 5.44}, "method": "Learned potentials made this structure. NEP89 quenched the two films, and PET-MAD relaxed them, and then, with every mass set to 25 u, melted the middle of the stack at 5000 K, held it at 3200 K for 4.5 ps, cooled it to 1400 K in 9 ps and then to 100 K, and relaxed it. r²SCAN at 500 eV (PAW, Γ point, dipole correction) then relaxed it for up to 12 steps, towards 0.12 eV/Å. Atoms tagged 0 stayed where the potentials put them, and those tagged 2 moved as one body. The undoped stacks' and crystalline oxides' values were calculated beforehand in the DFT code, with the same PAW files. A threshold shift is the vacuum step of a blank, which is the same stack with a layer of HfO₂, less this stack's. The blank's layer has as many cations as this one. What HSE06 adds to the blank is taken from a blank with eight. No cell was tested for whether bonds still join the silica to the hafnia.", "check_against_measurements": "At this dose the method failed its check. With La, Al and Y, mean shifts from the blank were 0.37 V off, where predicting no shift gives 0.29, though the three came out in the measured order. From the stack with no layer, which wasn't the check's zero, they were 0.20 V off. The measured values were interpolated or scaled from other doses, and the other elements and quantities are unchecked at this one. Measured with Sc alone, in other stacks: −0.05 V for a whole film of its oxide, with fixed charge taken out (Adachi et al., ECS Transactions 11(4), 157, 2007). Measured with Ta alone, in other stacks: about +0.1 V from a cap of unknown dose (Sato et al., VLSI Symposium 2008).", "limits": "There is no silicon channel, gate metal or fixed charge, and the layer was put at the interface by hand. The potentials have no explicit long-range electrostatics. PET-MAD's energies favour large dipoles more than r²SCAN's do, so it probably exaggerates differences between layers. The slab's free faces can set its gap. The melt's height is fixed by an assumed volume for each oxide, which the added thickness mostly repeats.", "note": "This is one small glass. Its step scatters from glass to glass by 0.6 to 1.2 V, depending on the layer, so only the mean of many is a prediction. A state's shares are as the DFT code divides it among the atoms, and another division would give other shares.", "zero_of_the_shifts": "The blank only adds HfO₂ to HfO₂, which should shift nothing, yet its vacuum step lies 0.41 ± 0.05 V from that of the stack with no layer, for an unknown cause. So the zero of these shifts is unsure by about that much, and those from the blank were mostly more negative than the measured ones. This layer's mean shift is negative from the blank and positive from the stack with no layer, so the calculation doesn't show which way it moves a threshold.", "threshold_shift_of_all_cells_V": {"mean": -0.111, "standard_error": 0.075, "cells": 128, "mean_from_the_stack_with_no_layer": 0.299}, "r2SCAN": {"vacuum_step_hafnia_less_silica_eV": -1.686, "slab_gap_eV": 3.647, "highest_filled_state_shares": {"Si": 0.01, "O": 0.92, "Hf": 0.0, "Ta": 0.0, "Sc": 0.06}, "lowest_empty_state_shares": {"Si": 0.0, "O": 0.35, "Hf": 0.07, "Ta": 0.54, "Sc": 0.04}, "threshold_shift_V": -0.39, "largest_force_left_eV_per_angstrom": 0.094, "dopants": {"Sc": {"effective_coordination_number": 4.56, "oxygen_bond_angstrom": 2.058, "share_of_its_oxygens_on_Si": 0.09, "share_of_its_oxygens_on_Hf": 0.48}, "Ta": {"effective_coordination_number": 5.09, "oxygen_bond_angstrom": 1.938, "share_of_its_oxygens_on_Si": 0.15, "share_of_its_oxygens_on_Hf": 0.5}}, "Si_O_Si_bridges": 45, "oxygens_on_one_Si": 6, "O_O_bonds": 0}, "structure_from_the_learned_potentials": {"cell_angstrom": [10.5, 10.5, 31.0], "elements": "Si Si Si O O Si O Si O O O O O Si O Si O Si O O O Si O O Si O O O O O Si Si Si O Si Si O Si O O O O Si O Si O O O O O Si Si O O O Si Si O O O Si O O Si O O O O O O O O Hf O O O Hf O O O O O O O O O O O Hf Hf O O O O Hf O Hf Hf Hf Hf Hf O O O O Hf O Hf O Hf Hf O O O O Hf O O Hf O Hf Hf Hf O O Hf Hf O Hf Hf O O O O Hf O O O O O O O O O Ta O O Ta O O Ta Sc O Sc Ta O O Ta O O O Sc Sc O Ta O O Sc O Sc O O O O O O O O O O", "tags": "100000100111101010100010000011111100110000011010001111111110111101101000122212212212222111111221112121211212122211211122211221112212212111221221111111111111111111111111111111111111", "positions_angstrom": [[3.795, 7.178, 12.022], [4.351, 6.326, 9.052], [2.448, 8.462, 8.203], [2.838, 4.144, 6.363], [7.627, 9.33, 5.505], [5.653, 1.527, 7.952], [5.152, 0.764, 9.232], [7.677, 0.293, 6.199], [6.146, 0.677, 6.633], [0.786, 4.312, 12.912], [7.182, 8.156, 12.228], [3.727, 6.747, 10.47], [3.372, 8.642, 12.612], [7.079, 5.138, 6.305], [7.333, 9.978, 10.392], [1.261, 4.443, 6.612], [2.254, 4.604, 10.765], [0.442, 7.311, 6.553], [3.304, 0.506, 10.974], [1.574, 8.473, 6.819], [0.241, 3.421, 5.811], [9.214, 2.897, 6.128], [7.688, 5.53, 12.86], [8.537, 1.519, 5.468], [8.112, 7.9, 6.135], [5.745, 7.101, 8.893], [7.882, 7.853, 7.756], [10.353, 6.924, 8.004], [0.054, 3.378, 10.577], [9.281, 10.053, 12.05], [0.097, 7.49, 9.502], [8.932, 10.016, 10.49], [6.906, 6.618, 11.879], [0.172, 6.058, 10.277], [7.291, 6.694, 8.745], [4.309, 4.074, 7.041], [5.069, 9.166, 10.806], [6.451, 9.518, 11.678], [3.362, 9.729, 8.551], [4.557, 2.524, 7.353], [8.149, 4.062, 5.743], [8.451, 0.153, 7.617], [8.473, 1.536, 8.486], [9.509, 8.586, 9.956], [4.186, 10.204, 9.902], [7.405, 5.312, 7.897], [1.474, 8.334, 9.502], [3.285, 7.091, 8.117], [7.002, 2.208, 8.555], [9.685, 7.836, 5.701], [2.451, 9.512, 13.654], [0.569, 2.909, 12.062], [7.554, 6.367, 10.358], [2.472, 6.449, 12.648], [9.081, 0.422, 14.582], [10.029, 0.266, 13.265], [3.351, 1.376, 12.337], [9.284, 0.953, 9.792], [2.06, 2.303, 12.086], [4.376, 4.826, 8.476], [2.232, 4.89, 12.406], [5.3, 6.516, 12.311], [3.407, 4.345, 13.388], [0.866, 4.619, 9.862], [0.984, 4.418, 8.232], [4.647, 2.251, 12.736], [9.202, 3.599, 15.097], [9.368, 2.627, 7.726], [6.282, 9.979, 15.986], [7.318, 6.586, 5.57], [1.026, 5.926, 5.975], [5.529, 4.662, 6.115], [1.415, 9.853, 21.45], [3.789, 6.358, 23.709], [6.276, 1.112, 25.468], [3.789, 9.857, 23.711], [6.582, 2.834, 21.396], [6.318, 6.358, 23.511], [1.071, 6.354, 23.532], [5.315, 3.075, 19.886], [6.275, 4.609, 25.466], [3.476, 1.104, 25.529], [5.178, 1.06, 21.661], [8.716, 8.106, 25.532], [1.03, 4.604, 25.488], [6.276, 8.114, 25.461], [9.045, 2.851, 23.717], [3.724, 7.71, 18.006], [6.565, 9.847, 21.33], [3.834, 8.035, 20.113], [5.196, 6.299, 19.782], [5.221, 4.666, 21.868], [1.092, 6.28, 16.219], [6.318, 9.865, 23.507], [2.328, 6.355, 25.112], [7.71, 8.111, 21.489], [1.33, 6.353, 21.474], [4.946, 6.106, 17.444], [10.163, 1.103, 24.012], [9.226, 1.124, 20.128], [7.569, 9.856, 25.096], [1.332, 8.647, 17.662], [1.072, 9.856, 23.531], [6.359, 0.01, 12.911], [2.747, 2.874, 19.755], [2.327, 2.853, 25.111], [3.773, 4.584, 18.088], [10.16, 4.602, 24.014], [5.178, 8.036, 21.814], [7.568, 6.356, 25.098], [2.327, 9.855, 25.112], [9.045, 9.854, 23.715], [10.438, 8.148, 21.839], [2.486, 1.109, 21.547], [6.32, 2.854, 23.509], [1.394, 2.809, 21.426], [10.399, 4.618, 21.874], [10.398, 2.993, 20.02], [7.568, 2.852, 25.098], [3.476, 8.105, 25.528], [4.907, 4.607, 23.992], [3.858, 4.602, 20.205], [6.516, 6.362, 21.354], [1.073, 2.849, 23.53], [3.791, 2.856, 23.713], [9.227, 8.15, 20.1], [3.972, 1.048, 19.839], [10.355, 6.289, 20.073], [4.906, 8.109, 23.99], [4.908, 1.107, 23.992], [5.412, 1.152, 18.322], [1.032, 8.106, 25.489], [8.714, 4.602, 25.53], [2.468, 8.105, 21.69], [10.161, 8.105, 24.014], [7.959, 9.93, 19.652], [10.437, 1.085, 21.817], [0.089, 9.844, 19.859], [1.032, 1.107, 25.489], [8.718, 1.102, 25.53], [2.444, 4.538, 21.723], [9.046, 6.355, 23.72], [3.475, 4.607, 25.527], [0.756, 0.4, 16.172], [7.661, 4.588, 14.512], [2.67, 6.304, 19.977], [3.82, 6.401, 15.868], [9.277, 4.615, 20.185], [6.605, 4.858, 17.665], [4.053, 2.792, 15.772], [4.803, 3.46, 14.262], [7.012, 0.665, 14.69], [9.145, 7.83, 18.066], [2.712, 2.979, 17.388], [2.416, 7.537, 16.467], [7.709, 1.102, 21.562], [8.402, 5.909, 15.814], [1.062, 10.475, 17.899], [2.512, 8.785, 15.087], [0.871, 3.181, 16.759], [7.945, 2.827, 19.668], [6.617, 2.796, 18.062], [9.675, 1.744, 16.22], [2.776, 9.802, 19.846], [7.998, 6.409, 17.677], [9.917, 1.046, 18.182], [5.307, 9.568, 19.745], [10.34, 4.79, 16.379], [7.91, 6.291, 19.738], [6.432, 9.935, 17.851], [0.888, 9.871, 13.359], [6.758, 2.862, 14.17], [2.633, 1.049, 18.054], [9.318, 4.845, 18.163], [6.482, 7.545, 17.554], [7.789, 4.583, 21.492], [3.163, 0.456, 13.655], [5.851, 4.983, 15.002], [10.165, 1.839, 12.813], [7.686, 1.779, 16.725]]}, "structure_after_r2SCAN": {"cell_angstrom": [10.5, 10.5, 31.0], "elements": "Si Si Si O O Si O Si O O O O O Si O Si O Si O O O Si O O Si O O O O O Si Si Si O Si Si O Si O O O O Si O Si O O O O O Si Si O O O Si Si O O O Si O O Si O O O O O O O O Hf O O O Hf O O O O O O O O O O O Hf Hf O O O O Hf O Hf Hf Hf Hf Hf O O O O Hf O Hf O Hf Hf O O O O Hf O O Hf O Hf Hf Hf O O Hf Hf O Hf Hf O O O O Hf O O O O O O O O O Ta O O Ta O O Ta Sc O Sc Ta O O Ta O O O Sc Sc O Ta O O Sc O Sc O O O O O O O O O O", "tags": "100000100111101010100010000011111100110000011010001111111110111101101000122212212212222111111221112121211212122211211122211221112212212111221221111111111111111111111111111111111111", "positions_angstrom": [[3.796, 7.08, 12.019], [4.351, 6.326, 9.052], [2.448, 8.462, 8.203], [2.838, 4.144, 6.363], [7.627, 9.33, 5.505], [5.653, 1.527, 7.952], [5.141, 0.788, 9.246], [7.677, 0.293, 6.199], [6.146, 0.677, 6.633], [0.73, 4.233, 12.9], [7.124, 8.11, 12.198], [3.707, 6.676, 10.47], [3.41, 8.568, 12.542], [7.079, 5.138, 6.305], [7.318, 9.873, 10.28], [1.261, 4.443, 6.612], [2.212, 4.566, 10.766], [0.442, 7.311, 6.553], [3.222, 0.423, 10.913], [1.574, 8.473, 6.819], [0.241, 3.421, 5.811], [9.214, 2.897, 6.128], [7.694, 5.445, 12.742], [8.537, 1.519, 5.468], [8.112, 7.9, 6.135], [5.745, 7.101, 8.893], [7.882, 7.853, 7.756], [10.353, 6.924, 8.004], [0.001, 3.361, 10.548], [9.232, 9.948, 11.969], [0.114, 7.469, 9.497], [8.907, 9.968, 10.409], [6.897, 6.57, 11.834], [0.162, 6.045, 10.28], [7.291, 6.694, 8.745], [4.309, 4.074, 7.041], [5.053, 9.123, 10.73], [6.434, 9.465, 11.581], [3.362, 9.729, 8.551], [4.557, 2.524, 7.353], [8.149, 4.062, 5.743], [8.451, 0.153, 7.617], [8.473, 1.536, 8.486], [9.512, 8.561, 9.884], [4.186, 10.191, 9.872], [7.405, 5.312, 7.897], [1.488, 8.311, 9.509], [3.285, 7.091, 8.117], [7.002, 2.208, 8.555], [9.685, 7.836, 5.701], [2.469, 9.455, 13.538], [0.525, 2.843, 12.01], [7.574, 6.352, 10.333], [2.47, 6.372, 12.667], [9.086, 0.241, 14.451], [10.042, 0.134, 13.145], [3.302, 1.327, 12.237], [9.261, 0.94, 9.794], [2.021, 2.261, 12.0], [4.376, 4.826, 8.476], [2.181, 4.822, 12.404], [5.3, 6.407, 12.286], [3.315, 4.214, 13.395], [0.835, 4.602, 9.854], [0.984, 4.418, 8.232], [4.615, 2.208, 12.533], [9.203, 3.402, 14.861], [9.368, 2.627, 7.726], [6.347, 9.718, 15.748], [7.318, 6.586, 5.57], [1.026, 5.926, 5.975], [5.529, 4.662, 6.115], [1.436, 9.571, 21.138], [3.808, 6.066, 23.389], [6.295, 0.82, 25.148], [3.808, 9.566, 23.391], [6.59, 2.552, 21.074], [6.337, 6.067, 23.191], [1.09, 6.062, 23.212], [5.327, 2.802, 19.562], [6.294, 4.318, 25.146], [3.495, 0.812, 25.209], [5.19, 0.774, 21.342], [8.735, 7.814, 25.212], [1.049, 4.313, 25.168], [6.295, 7.823, 25.141], [9.064, 2.559, 23.397], [3.754, 7.404, 17.7], [6.574, 9.563, 21.024], [3.85, 7.731, 19.812], [5.219, 6.019, 19.487], [5.237, 4.371, 21.551], [1.106, 6.089, 15.909], [6.337, 9.573, 23.187], [2.346, 6.064, 24.792], [7.72, 7.835, 21.191], [1.349, 6.064, 21.155], [4.973, 5.819, 17.03], [10.182, 0.811, 23.692], [9.224, 0.85, 19.836], [7.588, 9.564, 24.776], [1.331, 8.384, 17.436], [1.091, 9.564, 23.211], [6.331, 0.005, 12.763], [2.766, 2.609, 19.423], [2.346, 2.562, 24.791], [3.801, 4.34, 17.758], [10.179, 4.311, 23.694], [5.19, 7.745, 21.511], [7.587, 6.064, 24.778], [2.346, 9.564, 24.792], [9.064, 9.562, 23.395], [10.461, 7.871, 21.532], [2.498, 0.836, 21.225], [6.339, 2.562, 23.189], [1.411, 2.536, 21.103], [10.419, 4.328, 21.558], [10.418, 2.716, 19.7], [7.587, 2.561, 24.778], [3.495, 7.814, 25.208], [4.926, 4.316, 23.672], [3.884, 4.332, 19.881], [6.528, 6.076, 21.048], [1.092, 2.558, 23.21], [3.81, 2.565, 23.393], [9.243, 7.873, 19.82], [3.986, 0.744, 19.523], [10.373, 6.012, 19.77], [4.925, 7.817, 23.67], [4.927, 0.816, 23.672], [5.446, 0.833, 18.05], [1.05, 7.815, 25.169], [8.733, 4.311, 25.21], [2.483, 7.812, 21.381], [10.18, 7.814, 23.694], [7.96, 9.654, 19.357], [10.453, 0.81, 21.508], [0.092, 9.576, 19.562], [1.051, 0.815, 25.169], [8.737, 0.81, 25.21], [2.468, 4.254, 21.404], [9.065, 6.063, 23.4], [3.494, 4.315, 25.207], [0.78, 0.184, 15.892], [7.68, 4.417, 14.327], [2.673, 6.014, 19.651], [3.806, 6.216, 15.498], [9.29, 4.331, 19.876], [6.646, 4.601, 17.424], [4.182, 2.533, 15.6], [4.804, 3.335, 14.102], [7.026, 0.533, 14.562], [9.136, 7.598, 17.796], [2.724, 2.711, 17.129], [2.435, 7.327, 16.197], [7.719, 0.82, 21.267], [8.474, 5.736, 15.579], [1.061, 10.212, 17.606], [2.546, 8.718, 14.963], [0.902, 2.966, 16.468], [7.954, 2.546, 19.364], [6.587, 2.538, 17.769], [9.706, 1.565, 15.987], [2.799, 9.51, 19.552], [8.013, 6.156, 17.428], [9.914, 0.78, 17.893], [5.315, 9.25, 19.45], [10.384, 4.591, 16.075], [7.939, 6.021, 19.469], [6.44, 9.572, 17.603], [0.911, 9.753, 13.174], [6.742, 2.756, 13.918], [2.643, 0.768, 17.767], [9.352, 4.59, 17.872], [6.481, 7.27, 17.258], [7.806, 4.291, 21.184], [3.145, 0.417, 13.571], [5.878, 4.824, 14.934], [10.168, 1.719, 12.738], [7.687, 1.629, 16.404]]}, "run_times": ["melt and quench of 2 cells with the learned potential PET-MAD, 64 runs (180 atoms): 2,666 to 7,675 s each on 4 vCPUs (AMD EPYC, Intel Xeon).", "r²SCAN relaxation, 128 runs (180 atoms): 144 to 955 s each on 16 vCPUs (AMD EPYC, Intel Xeon).", "HSE06 single point, 4 runs (180 atoms): 532 to 933 s each on 16 vCPUs (AMD EPYC)."]}